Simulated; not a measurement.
{"formula": "Co(VO)2(PO4)2", "space_group": "P2_1/c", "property": "surface energy and band edges", "of": {"face": "(0 0 1)", "termination": "O, with half a plane of Co at 0.35 Å and O2P at 1.23 Å beneath it as cut"}, "method": {"name": "r²SCAN+U (U = 2.3 eV on Co and 1 eV on V) on a slab", "program": "dft"}, "notes": ["The cut isn't flat, but goes round some atoms.", "The cut breaks 8.6 V–O (1.90 to 2.26 Å) and 6.5 Co–O (2.07 to 2.09 Å) bonds per nm², for the two new faces together.", "In the slab, the orbitals that have a U started from the crystal's own filling. The free atoms were slightly shaken. The outer ions' other fillings weren't searched, and one may lie lower.", "The slab is bare and stoichiometric. A learned potential (PET-OMat) chose its cut and starting positions, from which r²SCAN+U relaxed it.", "The remaining notes are on the crystal's structure and ground state.", "In our tests on oxides, the gap in r²SCAN with a U missed measured ones by 0.5 eV on average, and was about as often too wide as too narrow.", "r²SCAN+U can choose the wrong magnetic order, or give one to a crystal that really has none."], "caution": "Some of these results are doubtful; see the notes after them.", "structure": {"cell": {"a": 6.341, "b": 7.333, "c": 7.349, "beta": 89.9}, "sites": [["Co", "2a", 0, 0, 0], ["V", "4e", 0.2592, 0.2203, 0.3304], ["P", "4e", 0.2512, 0.6218, 0.1253], ["O", "4e", 0.0572, 0.7502, 0.6199], ["O", "4e", 0.2245, 0.0055, 0.7923], ["O", "4e", 0.2334, 0.1628, 0.1135], ["O", "4e", 0.2617, 0.5089, 0.9519], ["O", "4e", 0.4434, 0.7451, 0.1448]], "relaxed_in": "r²SCAN+U (U = 2.3 eV on Co and 1 eV on V)", "starting_structure": "a calculated one from the Materials Project", "slab": {"atoms": 120, "thickness_A": 14.7, "surface_cell": {"a": 7.33, "b": 12.68, "gamma": 90.0}}}, "values": {"surface_energy_J_per_m2": null, "ionisation_energy_eV": null, "electron_affinity_eV": null}, "ground_state": {"method": "r²SCAN+U", "program": "dft", "energy_above_hull_meV_per_atom": 0, "magnetic_order": "antiferromagnetic"}, "notes_on_the_results": {"notes": ["The slab, or the cell that it's set against, may not have kept the crystal's state of spins and orbitals. So its figures are unreliable, and none is given as a value."], "on_the_method": {"known_error": "None applies, since it gives no value."}}, "run_times": {"this_property": ["The learned potential PET-OMat, first guess at the structure, which DFT may not use (60 atoms): 18 s on 4 vCPUs (AMD EPYC).", "The learned potential PET-OMat, screening and relaxations of candidate slabs, 6 runs: from 10 s (at most 96 atoms) to 35 min (at most 200 atoms, 11 faces) on 16 vCPUs, summing to 51 min.", "r²SCAN+U relaxation in a fixed cell, 8 runs (spin-polarised): from 2.4 min (60 atoms, 24 k-points, 6 steps) to 20 min (120 atoms, 6 k-points, cell with vacuum, 14 steps) on 16 vCPUs (AMD EPYC), summing to 82 min.", "r²SCAN+U single point, 10 runs (spin-polarised): from 31 s (60 atoms, 24 k-points) to 9.8 min (180 atoms, 12 k-points, cell with vacuum) on 16 vCPUs (AMD EPYC), summing to 31 min.", "r²SCAN+U single point with band energies, 3 runs (spin-polarised): from 23 s (60 atoms, 12 k-points, bands at 1 k-point) to 19 min (180 atoms, 12 k-points, bands at 17 k-points, cell with vacuum) on 16 vCPUs (AMD EPYC), summing to 33 min.", "HSE06 single point with band energies (60 atoms, 12 k-points, bands at 3 k-points, spin-polarised): 2.2 min on 32 vCPUs (AMD EPYC).", "HSE06 single point, with its SCF unconverged, 4 runs (120 atoms, spin-polarised, cell with vacuum): from 20 min (2 k-points) to 56 min (6 k-points) on 32 vCPUs, summing to 2.2 h.", "r²SCAN+U single point, with its SCF unconverged, 2 runs (180 atoms, 4 k-points, spin-polarised, cell with vacuum): 54 to 70 min each on 32 vCPUs (AMD EPYC).", "r²SCAN+U single point, out of memory (180 atoms, 4 k-points, spin-polarised, cell with vacuum): 13 s on 32 vCPUs (AMD EPYC).", "Together these used 192 vCPU-hours.", "These runs were for 4 cuts of its faces together."]}}